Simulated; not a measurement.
{"formula": "ScMg", "space_group": "Pm-3m", "property": "magnetic moments under pressure", "method": {"name": "r²SCAN, from cells of slightly less and more volume with the shape and atoms relaxed, at 0 K", "program": "dft", "known_error": "In our tests of r²SCAN on three strongly magnetic metals, the net moment's fall with pressure was within 12% of the measured one in two of them, but three times too small in YFe₂, and in 29 crystals whose d ln m/d ln V was 1 or more, another meta-GGA found no magnetic order in half, and typically differed by a factor of two in the rest."}, "caution": "The crystal's structure or ground state is in some doubt; see the notes after the results.", "structure": {"cell": {"a": 3.598}, "sites": [["Sc", "1a", 0, 0, 0], ["Mg", "1b", 0.5, 0.5, 0.5]], "relaxed_in": "r²SCAN", "starting_structure": "a calculated one from the Materials Project"}, "values": {"log_moment_slope_with_log_volume": 1.18, "hydrostatic_bulk_modulus_GPa": 51.8}, "ground_state": {"method": "r²SCAN", "program": "dft", "energy_above_hull_meV_per_atom": 0, "magnetic_order": "antiferromagnetic", "kind_of_order_is_decided_in_this_method": false}, "notes_on_the_results": {"notes": ["With 2% less and more volume (steps of 0.02 in ln V), and the shape and atoms relaxed, in the same magnetic order, the pressure changes by +1.07 and −1.00 GPa, which is a bulk modulus of 51.8 GPa.", "The integral of the spin density's size, which is 0.17 μB per atom, changes by −2.27% when squeezed and by +2.44% when stretched, so d ln m/d ln V is 1.18.", "The remaining notes are on the crystal's structure and ground state.", "The magnetic order is undecided, since the lowest states are too close to rank with confidence. DFT often gives a metal weak moments that the real one lacks, so this one's may not be real.", "In its magnetic order, a distortion strains the crystal by up to 0.8%, which is averaged out in the structure that is given."]}, "run_times": {"this_property": ["r²SCAN relaxation in a fixed cell, 5 runs (4 atoms, 2,250 k-points, spin-polarised, 1 step): 8 to 18 s each on 16 vCPUs, summing to 66 s."]}}